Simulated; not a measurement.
{"formula": "CaCo2F6", "space_group": "P-31m", "property": "lattice thermal conductivity", "of": {"temperature_K": 600}, "method": {"name": "the phonons' Boltzmann equation with three-phonon, four-phonon and isotope scattering but none by spins, and wave-like tunnelling between branches, on forces from r²SCAN+U", "program": "The DFT code, phono3py 4.13 and FourPhonon 1.3, with our own scripts for the force constants", "known_error": "In our tests near 300 K, some in PBEsol, crystals that were too anharmonic for this method or had imaginary modes came out at 0.3 to 4 times the measured value."}, "notes": ["The crystal is taken as perfectly ordered, and any mixing of its elements on one kind of site, as in a solid solution, would usually lower the conductivity, and greatly if their masses differ widely.", "The forces are those of the ferromagnetic state that was calculated, at 0 K. Heat that the spins carry is left out, and so is their scattering of phonons. That scattering would lower the lattice's part, above all where the spins are disordered. In our test at 300 K, MnF₂, MnO and MnTe, and NiO and Fe₂O₃ with a U, came out at 0.7 to 1.4 times their measured conductivities, but Cr₂O₃ at 3.4 times.", "Wavevectors q are in the reciprocal axes of the conventional cell.", "The remaining notes are on the crystal's structure and ground state.", "In our tests on five chlorides and bromides, the gap in r²SCAN with a U was up to 1.5 eV too narrow. We have tested no fluoride, whose gap may be several eV too narrow.", "r²SCAN+U can choose the wrong magnetic order, or give one to a crystal that really has none."], "caution": "Some of these results are doubtful; see the notes after them.", "values": {"conductivity_W_per_m_K": null}, "structure": {"cell": {"a": 5.313, "c": 4.817}, "sites": [["Ca", "1a", 0, 0, 0], ["Co", "2d", "1/3", "2/3", 0.5], ["F", "6k", 0.3475, 0, 0.2757]], "relaxed_in": "r²SCAN+U (U = 2.3 eV on Co)", "starting_structure": "a calculated one from the Alexandria database"}, "ground_state": {"method": "r²SCAN+U", "program": "dft", "energy_above_hull_meV_per_atom": 26, "magnetic_order": "ferromagnetic", "kind_of_order_is_decided_in_this_method": false}, "notes_on_the_results": {"notes": ["The conductivity isn't settled, since in displacements as large as thermal motion's at 600 K the cubic forces are 31.6% of the harmonic ones, and we trust force constants of the lattice at rest only up to 30%. Its phonons' widths are on average 5.8% of their frequencies. The fitted force constants give no imaginary phonon.", "The solution itself came to 3.03 W/(m K), as a mean over directions. That and the figures below may be far off, and count as no values. In our tests, crystals that were too anharmonic mostly came out at 0.4 to 0.9 times their measured conductivities, but CuI at 4 times. The force constants were fitted to the forces in 100 randomly displaced supercells, with Born charges found by perturbation theory with PBEsol+U, on the crystal as relaxed in that, with a U of 3.32 eV on Co.", "By direction, the solution came to 3.35 W/(m K) in the plane of a and b, and 2.40 along c.", "The heat capacity is 3.05 MJ/(m³ K). In displacements as large as classical thermal motion's, the cubic forces are 32% of the harmonic ones. The strongest bonds set that figure, which says little of a loosely held atom. Over all the modes, most of which carry little heat, the phonons' widths are on average 5.8% of their frequencies. Four-phonon collisions make 16% of the scattering of those that carry the heat.", "Half of the heat is carried by phonons below 69 cm⁻¹, and nine tenths below 213, in a spectrum that reaches 503. Half is carried by free paths of over 7.7 nm, in modes that hold 1.5% of the heat capacity. Half is carried by phonons that are faster than 2.6 km/s, and half by those that live longer than 2.5 ps. These medians follow whichever modes still carry the heat, so more scattering can raise them.", "By frequency, in steps of 50 cm⁻¹ from zero, the shares of the heat are 35, 30, 13, 11, 6 and 4%, with 3% above 300. By branch, counted from the lowest at each wavevector, the first 6 carry 24, 20, 22, 5, 3 and 2%, and the other 21 together 24%.", "These are the 8 modes with the largest shares of the heat on this mesh of 1,331 wavevectors, each with its number of equivalent wavevectors, its frequency, speed and lifetime, and their joint share: branch 3 at q = (1/11, 0, 0), ×6, 38 cm⁻¹, 5.8 km/s, 16 ps, 6.2%; branch 1 at q = (1/11, 0, 1/11), ×12, 21 cm⁻¹, 2.4 km/s, 32 ps, 3.9%; branch 2 at q = (1/11, 0, 1/11), ×12, 28 cm⁻¹, 3.4 km/s, 14 ps, 3.2%; branch 1 at q = (1/11, 0, 0), ×6, 17 cm⁻¹, 2.6 km/s, 38 ps, 3.0%; branch 3 at q = (1/11, 0, 1/11), ×12, 52 cm⁻¹, 5.4 km/s, 4.8 ps, 2.8%; branch 2 at q = (1/11, 0, 0), ×6, 23 cm⁻¹, 3.4 km/s, 18 ps, 2.5%; branch 3 at q = (0, 0, 1/11), ×2, 30 cm⁻¹, 4.6 km/s, 20 ps, 1.7%; branch 3 at q = (1/11, 1/11, 0), ×6, 66 cm⁻¹, 5.7 km/s, 4.8 ps, 1.4%. The modes nearest Γ also stand for the longer waves that the mesh misses, so their shares, and those of the lowest frequencies, depend on the mesh. The four-phonon rates are sampled at random, so the lifetime and share of a mode that is scattered mostly that way can be far off.", "It would be 17% higher without four-phonon scattering, the same with one isotope of each element, and the same by relaxation times, which treat every collision as resisting the flow. Tunnelling between modes gives 20% of it, or 0.60 W/(m K), which is left out of the shares of the heat above. Our own correction for the longest sound waves, which phono3py's mesh samples poorly, gives 9% of the conductivity. In grains of 100 nm, whose walls scatter every phonon, it is 2.61 W/(m K), or 86% as much. That includes 0.60 W/(m K) of tunnelling, which was calculated again with the walls' scattering added to the modes' widths. Of the heat in those grains, tunnelling aside, half is carried below 81 cm⁻¹ and nine tenths below 231, and the lowest three branches carry 60%. With tunnelling, the conductivity within such a grain is 2.87 W/(m K) along a, 2.87 along b and 2.08 along c. Tunnelling isn't calculated again for the mean values without four-phonon scattering and with one isotope of each element, but is held at 0.60 W/(m K).", "By the fitted force constants, the lowest optical mode at Γ is 114 cm⁻¹, moving the atoms mostly along c, with 84% of its kinetic energy on Co and 16% on F; and the lowest mode of the waves that double the cell, at L, is 55 cm⁻¹, with 48% of its kinetic energy on Co, 26% on Ca and 25% on F. A mode can be low because its atoms are heavy, so these shares needn't show which atom is held most loosely.", "At 600 K its phonons are strongly damped. Heat then also shifts their frequencies, which is left out, and can change the value by a third or more.", "A separate calculation of its harmonic spectrum, by frozen waves, found no imaginary mode at its own wavevectors.", "The remaining notes are on the crystal's structure and ground state.", "The magnetic order is undecided, since the lowest states are too close to rank with confidence.", "The gap depends on the order: in r²SCAN+U and on the same k-points, another state, with opposed spins and no net moment, has a gap that is 0.05 eV wider."]}, "run_times": {"this_property": ["Drawing of randomly displaced supercells: 1 s on 4 vCPUs (AMD EPYC).", "r²SCAN+U single point, 70 runs (spin-polarised): from 15 s (45 atoms, 6 k-points) to 52 s (45 atoms, 16 k-points) on 16 vCPUs (AMD EPYC), summing to 29 min.", "r²SCAN+U single point, 34 runs (spin-polarised): from 23 s (27 atoms, 2×2×2 k-mesh) to 50 s (36 atoms, 2×2×2 k-mesh) on 4 vCPUs (AMD EPYC), summing to 22 min.", "PBEsol+U single point, 5 runs (9 atoms, spin-polarised): from 6 s (4×4×4 k-mesh, light settings) to 13 s (392 k-points) on 4 vCPUs (AMD EPYC), summing to 41 s.", "PBEsol+U search for the lowest filling of the orbitals, 2 runs (9 atoms, 3×3×3 k-mesh, spin-polarised, light settings): 4 to 10 s each on 4 vCPUs (AMD EPYC).", "PBEsol+U relaxation (9 atoms, 96 k-points, spin-polarised, 5 steps): 13 s on 4 vCPUs (AMD EPYC).", "PBEsol+U single point with band energies, 2 runs (9 atoms, 392 k-points, spin-polarised): 12 s (bands at 3 k-points) and 20 s (bands at 82 k-points) on 4 vCPUs (AMD EPYC).", "PBEsol+U DFPT permittivity and Born charges with their ground state (9 atoms, 96 k-points, spin-polarised): 38 s on 16 vCPUs (AMD EPYC).", "phono3py and FourPhonon, phonon Boltzmann transport with three-phonon scattering and randomly sampled four-phonon processes, after a fit of force constants to given forces (9 atoms, 1,331 three-phonon q-points): 4.2 min on 16 vCPUs (AMD EPYC).", "Together these used 11 vCPU-hours."]}}